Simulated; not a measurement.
{"formula": "Ag2InGaTe2Se2", "space_group": "C2", "property": "point defect", "of": {"defect": "Te vacancy"}, "method": {"name": "HSE06 supercell at one k-point, with the atoms held where r²SCAN+rVV10 left them after a search in PBEsol, and corrected for its size", "program": "VASP 6.6.1, with our DFT code for the band gap and the permittivities, and pydefect 0.10.1 for the correction", "known_error": "Seven anion vacancies' levels were 0.5 eV from measured ones on average."}, "notes": ["Only the nearest neighbours are listed, so longer bonds may be left out.", "The remaining notes are on the crystal's structure and ground state.", "r²SCAN+rVV10 puts Cu's and Ag's filled d levels too high, so such a compound's gap is typically 0.6 to 1.1 eV too narrow, and can close.", "With spin–orbit coupling a gap in r²SCAN+rVV10 is usually too narrow, so it needn't be nearer the real one than the gap without."], "caution": "Some of these results are doubtful; see the notes after them.", "structure": {"cell": {"a": 8.83, "b": 11.851, "c": 6.151, "beta": 134.28}, "sites": [["Ag", "2a", 0, 0, 0], ["Ag", "2b", 0, 0.7795, 0.5], ["In", "2a", 0, 0.5123, 0], ["Ga", "2b", 0, 0.2735, 0.5], ["Te", "4c", 0.2356, 0.1477, 0.4864], ["Se", "4c", 0.225, 0.3864, 0.9617]], "relaxed_in": "r²SCAN+rVV10", "starting_structure": "a calculated one from the Materials Project"}, "values": {"host_band_gap_eV": 1.15, "stable_charges": [2, 0], "further_charges_may_be_stable": true, "transition_levels": [{"charges": "+2/0", "above_valence_band_eV": 0.47, "below_conduction_band_eV": 0.68}]}, "ground_state": {"method": "r²SCAN+rVV10", "program": "our DFT code", "energy_above_hull_meV_per_atom": 24, "magnetic_order": "none"}, "notes_on_the_results": {"notes": ["Charges from +2 to 0 were calculated, in a supercell of 48 atoms whose images lie 11.6 Å apart. There, at one mean-value k-point, away from Γ, VASP relaxed eight defect structures with PBEsol, and then, with r²SCAN+rVV10, the best at each charge that the defect held. A relaxation stops, often at its first step in the second functional, once it is predicted to gain under 4 meV more in the first or 8 meV in the second, and that gain is counted. One that runs out of steps may have up to 50 meV left. The size correction (after Kumagai and Oba) uses a static permittivity taken as 11.3 to 11.8 by axis. In our DFT code's perturbation theory with r²SCAN a polar vibration is too near zero in frequency to fix the permittivity, and that vibration is taken as real and very soft.", "VASP then ran HSE06 on three of the defect's structures and on the perfect cell, with the atoms held. Those are the states that were stable in r²SCAN or might become so, and the hybrid hasn't tested any other charge. The valence-band top is the perfect cell's highest level, moved by r²SCAN's step from its k-point to the true top, and the gap of 1.1 eV is HSE06's by our DFT code. These values leave out spin–orbit coupling, which narrows the ground state's gap by 0.14 eV.", "As the Fermi level rises through the gap, the defect's charge goes from +2 to 0. (+2/0) lies 0.47 eV above the valence-band top and 0.68 eV below the conduction-band bottom. It takes more than one electron at once (negative U), and there the charge +1 lies 0.55 eV higher. No negative state was found to be stable in the gap.", "Counting from the valence-band top, the study from r²SCAN+rVV10's energies, in the same gap, has (+2/0) at 0.27 eV.", "At a charge of +2, its nearest Ga (at first 2.61 Å away) moves about 0.65 Å outwards, its 2 nearest Ag (at first 2.76 Å away) move about 0.6 Å outwards, and its nearest In (at first 2.78 Å away) moves about 0.75 Å outwards. At a charge of 0, one Ag atom nearby moves 1.3 Å towards the site, and then has 1 Se at 2.68 Å, 1 Ag at 2.79 Å, 1 In at 2.82 Å and 1 Te at 2.95 Å, while one other Ag atom moves 0.7 Å towards the site.", "No run was made at a negative charge, since the search stops where PBEsol shows no level of the defect's own for more electrons, so such a state isn't ruled out. Not every starting structure settled in the search for a distortion that traps an electron at a charge of +2, so a lower state at a charge of +1 may have been missed."]}, "run_times": {"this_property": ["Our DFT code, r²SCAN single point, 2 runs (8 atoms): 18 s (45 k-points) and 33 s (180 k-points) on 4 vCPUs (Intel Xeon).", "Our DFT code, r²SCAN single point with band energies (8 atoms, 96 k-points, bands at 171 k-points): 15 s on 16 vCPUs (AMD EPYC).", "Our DFT code, r²SCAN single point with band energies, 2 runs (8 atoms): 10 s (75 k-points, bands at 4 k-points) and 40 s (96 k-points, bands at 5 k-points) on 4 vCPUs.", "Our DFT code, HSE06 single point with band energies (8 atoms, 75 k-points, bands at 3 k-points): 2.8 min on 16 vCPUs (Intel Xeon).", "Our DFT code, HSE06 single point (8 atoms, 75 k-points): 2.0 min on 16 vCPUs (Intel Xeon).", "Our DFT code, r²SCAN DFPT Γ-point phonons, permittivity and Born charges with their ground state (8 atoms, 180 k-points, further k-points of its own for the field's response): 4.3 min on 16 vCPUs (AMD EPYC).", "pydefect, finite-size charge corrections, 13 runs: 2 s each on 4 vCPUs, summing to 26 s.", "Its runs, timed or not, include those on the perfect crystal, and the semilocal search for the defect's structures."]}}